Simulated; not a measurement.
{"formula": "Sr2InBi4", "space_group": "P-4m2", "property": "relaxed structure and formation energy", "method": {"name": "r²SCAN+rVV10", "program": "our DFT code"}, "notes": ["A learned potential took the relaxation's first steps, and DFT finished it. No distortion of lower symmetry was looked for, except any that an order of spins or orbitals brings, so the crystal may be unstable against one.", "The hull is built from a list of measured and predicted phases of these elements, in the same method. Most of those were relaxed by a learned potential and then loosely by DFT, which in a few left the potential's cell as it was.", "Without spin–orbit coupling, which lowers free atoms of Tl, Pb, Bi and Po, the cohesive energy is too high.", "The states at the Fermi level are averaged over about 0.1 eV.", "A label such as Bi1 counts that element's sites, in the structure's order.", "The formation energy is relative to fcc Sr (ferromagnetic in r²SCAN+rVV10, unlike the real metal; the moments lower that metal by about 8 meV per Sr atom), fcc In and rhombohedral Bi.", "Our list of phases has no other structure of this formula, so none was compared."], "caution": "Some of these results are doubtful; see the notes after them.", "structure": {"cell": {"a": 4.54, "c": 11.791}, "sites": [["Sr", "2g", 0, 0.5, 0.2605], ["In", "1a", 0, 0, 0], ["Bi", "1c", 0.5, 0.5, 0.5], ["Bi", "1d", 0, 0, 0.5], ["Bi", "2g", 0, 0.5, 0.8423]], "relaxed_in": "r²SCAN+rVV10", "before_relaxation": {"source": "a calculated one from the Alexandria database", "space_group": "P-4m2", "cell": {"a": 4.597, "c": 11.964}, "sites": [["Sr", "2g", 0, 0.5, 0.2602], ["In", "1a", 0, 0, 0], ["Bi", "1c", 0.5, 0.5, 0.5], ["Bi", "1d", 0, 0, 0.5], ["Bi", "2g", 0, 0.5, 0.8403]]}}, "values": {"formation_energy_eV_per_atom": -0.574, "energy_above_hull_meV_per_atom": 67, "cohesive_energy_eV_per_atom": 2.96, "band_gap_eV": 0.0, "states_at_fermi_level_per_eV_per_atom": 0.62, "unenhanced_sommerfeld_coefficient_mJ_per_K2_per_mol_of_atoms": 1.46, "density_g_per_cm3": 7.69, "volume_Å3_per_atom": 34.72, "magnetic_order": "none", "formation_energy_with_spin_orbit_eV_per_atom": -0.601, "band_gap_with_spin_orbit_eV": 0.0, "states_at_fermi_level_with_spin_orbit_per_eV_per_atom": 0.43, "dimensions_of_bonding": 3, "is_polar": false, "nearest_neighbours_Å": {"In–Bi": 2.93, "Bi–Bi": 3.21, "Sr–Bi": 3.43}, "neighbours": {"Sr": "8 Bi (4 at 3.43 and 4 at 3.62 Å) and 2 In at 3.82 Å", "In": "4 Bi at 2.93 Å and 4 Sr at 3.82 Å", "Bi1": "4 Bi at 3.21 Å and 4 Sr at 3.62 Å", "Bi2": "4 Bi at 3.21 Å and 4 Sr at 3.62 Å", "Bi3": "2 In at 2.93 Å (101° apart) and 4 Sr at 3.43 Å"}, "lowest_mixture_of_other_formulas": [{"formula": "Sr5In2Bi6", "space_group": "Pbam", "share_of_atoms": 0.696, "formation_energy_eV_per_atom": -0.859, "structure_is_from": "the Materials Project"}, {"formula": "Bi", "share_of_atoms": 0.214}, {"formula": "SrIn2Bi2", "space_group": "P6_3/mmc", "share_of_atoms": 0.089, "formation_energy_eV_per_atom": -0.474, "structure_is_by_analogy": true}], "energy_above_that_mixture_meV_per_atom": 67}, "notes_on_the_results": {"notes": ["The values with spin–orbit coupling rest on a further run, with no atom moved. All the others leave it out. In our tests on six compounds, our DFT code and VASP differed by 0.01 eV per atom on average in the coupling's effect on the formation energy. The coupling's change in the states at the Fermi level is only rough, above all near a band's edge, since its tetrahedra aren't corrected for the bands' curvature.", "No moments survive from a start with parallel spins.", "Spin–orbit coupling's change in the states at the Fermi level is so large that it may come from a sharp peak in the density of states, and is then unreliable."], "on_the_method": {"known_error": "On compounds with a large volume per atom in our tests, it missed measured formation enthalpies by 0.06 eV per atom and volumes by 1.7% on average. Its competing phases and elements may have used any of our builds. Put on one zero, their energies agreed within 0.13 meV per atom in nine of ten, but about one magnetic run in fifty ended in another state."}}, "run_times": {"relaxation_and_ground_state": ["The learned potential PET-MAD, first guess at the structure, which DFT may not use (7 atoms): 16 s on 4 vCPUs (Intel Xeon).", "Our DFT code, r²SCAN+rVV10 single point, 4 runs (7 atoms): from 9 s (128 k-points, light settings) to 26 s (384 k-points) on 4 vCPUs (Intel Xeon), summing to 70 s.", "Our DFT code, r²SCAN+rVV10 relaxation (7 atoms, 192 k-points, 7 steps): 13 s on 16 vCPUs (Intel Xeon).", "Our DFT code, r²SCAN+rVV10 single point with band energies (7 atoms, 196 k-points, bands at 93 k-points): 13 s on 16 vCPUs (Intel Xeon).", "Our DFT code, r²SCAN+rVV10 single point with density of states (7 atoms, 147 k-points, 1,176-point k-mesh for the density of states): 6 s on 16 vCPUs (AMD EPYC).", "Our DFT code, r²SCAN+rVV10+SOC single point with density of states (7 atoms, 147 k-points, 1,176-point k-mesh for the density of states): 20 s on 16 vCPUs (AMD EPYC).", "Together these used 20 vCPU-minutes."]}}